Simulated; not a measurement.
{"formula": "HfZrFe", "space_group": "C2/m", "property": "relaxed structure and formation energy", "method": {"name": "r²SCAN", "program": "dft", "known_error": "On magnetic metals in our tests, it missed measured formation enthalpies by 0.08 eV per atom and volumes by 2% on average. Its competing phases and elements may have used any of our builds. Put on one zero, their energies agreed within 0.13 meV per atom in nine of ten, but about one magnetic run in fifty ended in another state."}, "notes": ["A learned potential took the relaxation's first steps, and DFT finished it. No distortion of lower symmetry was looked for, except any that an order of spins or orbitals brings, so the crystal may be unstable against one.", "The values with spin–orbit coupling rest on a further run, with no atom moved and the spins started along c. All the others leave it out.", "The hull is built from a list of measured and predicted phases of these elements, in the same method. Most of those were relaxed by a learned potential and then loosely by DFT, which in a few left the potential's cell as it was.", "In our tests the cohesive energies of 22 transition metals missed by 0.4 eV per atom on average, and a compound carries its elements' errors in proportion.", "The states at the Fermi level are averaged over about 0.1 eV.", "The formation energy is relative to hcp Hf, ω-Zr (lower in r²SCAN than its usual form) and ferromagnetic bcc Fe.", "Our list of phases has no other structure of this formula, so none was compared.", "r²SCAN puts the magnetic metals Cr, Fe and Co too low in energy beside many of their compounds, so one that has been made can seem unstable, most of all where that element is among its competing phases. In our tests, the formation energies of CoSb, Co₂P, Zr₂Co, HfCo₂, FeGe, FeSi and Cr₃Si lay about 0.1 to 0.2 eV per atom above measured ones, but those of Pt's alloys with Cr or Fe (CrPt₃, FePt, FePt₃ and Fe₃Pt) lay about as far below.", "r²SCAN can give a metal moments that are too large, or that the real one lacks, and can choose the wrong order."], "values": {"formation_energy_eV_per_atom": 0.005, "energy_above_hull_meV_per_atom": 148, "cohesive_energy_eV_per_atom": 5.57, "band_gap_eV": 0.0, "states_at_fermi_level_per_eV_per_atom": 0.73, "unenhanced_sommerfeld_coefficient_mJ_per_K2_per_mol_of_atoms": 1.73, "density_g_per_cm3": 9.61, "volume_Å3_per_atom": 18.76, "magnetic_order": "antiferromagnetic", "kind_of_order_is_decided_in_this_method": true, "net_moment_μB_per_formula_unit": 0.0, "formation_energy_with_spin_orbit_eV_per_atom": -0.001, "band_gap_with_spin_orbit_eV": 0.0, "states_at_fermi_level_with_spin_orbit_per_eV_per_atom": 0.73, "dimensions_of_bonding": 3, "is_polar": false, "nearest_neighbours_Å": {"Hf–Fe": 2.57, "Zr–Fe": 2.62}, "neighbours": {"Hf": "3 Fe (2 at 2.57 and 1 at 2.70 Å), 5 Hf (2 at 3.13, 1 at 3.14 and 2 at 3.34 Å) and 5 Zr (2 at 3.24, 2 at 3.31 and 1 at 3.43 Å)", "Zr": "5 Fe (2 at 2.62, 2 at 2.81 and 1 at 3.31 Å), 5 Hf (2 at 3.24, 2 at 3.31 and 1 at 3.43 Å) and 5 Zr (2 at 3.34, 1 at 3.36 and 2 at 3.42 Å)", "Fe": "3 Hf (2 at 2.57 and 1 at 2.70 Å), 5 Zr (2 at 2.62, 2 at 2.81 and 1 at 3.31 Å) and 1 Fe at 2.66 Å"}, "lowest_mixture_of_other_formulas": [{"formula": "HfFe2", "space_group": "Fd-3m", "share_of_atoms": 0.5, "formation_energy_eV_per_atom": -0.256, "structure_is_from": "the Materials Project"}, {"formula": "HfZr2", "space_group": "P6/mmm", "share_of_atoms": 0.5, "formation_energy_eV_per_atom": -0.03, "structure_is_from": "OQMD"}], "energy_above_that_mixture_meV_per_atom": 148}, "structure": {"cell": {"a": 11.073, "b": 3.337, "c": 7.346, "beta": 123.96}, "sites": [["Hf", "4i", 0.1622, 0, 0.0695], ["Zr", "4i", 0.4121, 0, 0.6269], ["Fe", "4i", 0.1345, 0, 0.6807]], "relaxed_in": "r²SCAN", "before_relaxation": {"source": "a calculated one from the Alexandria database", "space_group": "C2/m", "cell": {"a": 11.061, "b": 3.411, "c": 7.248, "beta": 125.34}, "sites": [["Hf", "4i", 0.1683, 0, 0.0742], ["Zr", "4i", 0.4118, 0, 0.6305], ["Fe", "4i", 0.1353, 0, 0.6725]]}}, "run_times": {"relaxation_and_ground_state": ["The learned potential PET-OMat, first guess at the structure, which DFT may not use (6 atoms): 15 s on 4 vCPUs (AMD EPYC).", "r²SCAN single point, 7 runs (6 atoms): from 14 s (450 k-points, light settings) to 61 s (450 k-points, spin-polarised, light settings) on 4 vCPUs, summing to 3.6 min.", "r²SCAN single point, 21 runs (spin-polarised): from 11 s (6 atoms, 480 k-points, light settings) to 64 s (24 atoms, 144 k-points, light settings) on 16 vCPUs (AMD EPYC), summing to 7.4 min.", "r²SCAN relaxation, 3 runs (spin-polarised): from 25 s (12 atoms, 160 k-points, 7 steps) to 52 s (12 atoms, 180 k-points, 8 steps) on 16 vCPUs (AMD EPYC), summing to 1.8 min.", "r²SCAN single point with band energies (12 atoms, 378 k-points, bands at 289 k-points, spin-polarised): 74 s on 16 vCPUs (AMD EPYC).", "r²SCAN single point with density of states (12 atoms, 108 k-points, 864-point k-mesh for the density of states, spin-polarised): 23 s on 16 vCPUs (AMD EPYC).", "r²SCAN+SOC single point with density of states (12 atoms, 108 k-points, 864-point k-mesh for the density of states): 2.2 min on 16 vCPUs (AMD EPYC).", "Together these used 3.7 vCPU-hours."]}}